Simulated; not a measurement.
{"formula": "MgCdSn2As4", "space_group": "I-4", "property": "point defect", "of": {"defect": "Mg vacancy"}, "method": {"name": "r²SCAN+rVV10 supercell at one k-point, searched from several starting structures in PBEsol, corrected for its size, and set against HSE06's band edges", "program": "VASP 6.6.1, with our DFT code for the band edges and the permittivity, and pydefect 0.10.1 for the correction", "known_error": "This sort of defect wasn't checked systematically, but donors' levels deeper than 0.1 eV were 0.4 eV from measured ones on average, and anion vacancies' 0.6 eV; formation energies were 0.5 eV off for Schottky and Frenkel pairs, nearly all in halides, and a like calculation of neutral oxygen vacancies was 0.8 eV off."}, "notes": ["Charges from +2 to −2 were calculated, in a supercell of 48 atoms whose images lie 11.3 Å apart. There, at one mean-value k-point, away from Γ, VASP relaxed 17 defect structures with PBEsol, and then, with r²SCAN+rVV10, the best at each charge that the defect held. A relaxation stops, often at its first step in the second functional, once it is predicted to gain under 4 meV more in the first or 8 meV in the second, and that gain is counted. One that runs out of steps may have up to 50 meV left. The size correction (after Kumagai and Oba) uses a static permittivity of 13.8 to 14.3 by axis.", "At a charge of 0 or above, the vacancy's holes can bond the anions around it in many ways. So further starting structures brought those anions together, or moved one towards the empty site. The most promising new structures, if any, were also relaxed in r²SCAN+rVV10, and count where it finds them clearly lower. A still lower one isn't ruled out."], "caution": "Some of these results are doubtful; see the notes after them.", "structure": {"cell": {"a": 6.094, "c": 11.909}, "sites": [["Mg", "2a", 0, 0, 0], ["Cd", "2c", 0, 0.5, 0.25], ["Sn", "2b", 0, 0, 0.5], ["Sn", "2d", 0, 0.5, 0.75], ["As", "8g", 0.2469, 0.2521, 0.8765]], "relaxed_in": "r²SCAN+rVV10", "starting_structure": "a calculated one from the Open Quantum Materials Database"}, "values": {"host_band_gap_eV": 0.84, "stable_charges": null, "transition_levels": [{"charges": "+1/0", "above_valence_band_eV": null, "below_conduction_band_eV": null}, {"charges": "0/-2", "above_valence_band_eV": null, "below_conduction_band_eV": null}], "formation_energy_with_fermi_level_at_valence_band_top_eV": {"+1": 1.71, "0": null, "-2": 2.65}, "formation_energy_with_fermi_level_in_mid_gap_eV": null, "growth_for_these_energies": {"favours_the_defect": "most", "chemical_potentials_from_elements_at_0_K_eV": {"Mg": -1.4}, "in_equilibrium_with": ["solid MgSnAs₂ from the Materials Project", "solid SnAs from the Materials Project", "solid SnAs₃ (structure by analogy)"]}, "opposite_growth": {"chemical_potentials_from_elements_at_0_K_eV": {"Mg": -1.15}, "in_equilibrium_with": ["elemental Sn", "solid MgSnAs₂ from the Materials Project", "solid Mg₃As₂ from the Materials Project"], "adds_to_formation_energy_eV": 0.25}, "unpaired_electrons": {"+1": 1, "0": 0, "-2": 0}}, "ground_state": {"method": "r²SCAN+rVV10", "program": "our DFT code", "energy_above_hull_meV_per_atom": 0, "magnetic_order": "none"}, "notes_on_the_results": {"notes": ["Aligned by the mean electrostatic potential, HSE06's valence-band top lies 0.16 eV below r²SCAN+rVV10's, and its conduction-band bottom 0.15 eV above r²SCAN+rVV10's, whose gap is 0.53 eV with the supercell's settings. These values leave out spin–orbit coupling, which narrows the ground state's gap by 0.08 eV. Unless it is said below, a deep level stays put while those edges move, so its depth changes by that edge's shift.", "At a charge of −2, its 4 nearest As (at first 2.61 Å away) move about 0.35 Å inwards. At a charge of +1, with one unpaired electron and 49% of the atoms' spin on two Sn and one As, one As atom nearby moves 2.5 Å, into the empty site, and then has 3 As at 2.51 to 2.55 Å.", "The following capture's numbers are only for information, and aren't settled, since the energy of one of its two charges isn't. At a charge of 0 the defect can capture a hole from the valence-band top, which frees 0.43 eV. The atoms then move, by 3.7 amu^½ Å in mass-weighted distance, and give 0.15 eV to phonons, so the emission peaks at 0.28 eV. Of that relaxation, 0.03 eV is the correction for the cell's size, mostly for the ions' polarisation beyond it. The motion and its forces are only those within the cell. By the forces that set off that motion, the phonons' mean energy is 17 meV, and so the Huang–Rhys factor is 8.8. That makes the band 0.12 eV wide at half its height in the cold, and 0.21 eV at 300 K. The two states' parabolas cross 0.14 eV up, which is the classical barrier to capture without light. Any error in HSE06's gap passes into these energies. This capture is at the level (+1/0), 0.43 eV above the valence-band top and 0.41 eV below the conduction-band bottom. That isn't among the levels above, since the state at a charge of 0 misses being stable by 0.12 eV where it comes nearest. In that state, one As atom nearby moves 2.5 Å, into the empty site, and then has 3 As at 2.53 to 2.57 Å.", "The closed shell at a charge of 0 came out unstable beside a stable open one, from whose structure it wasn't started. So a lower form or spin of it may have been missed, and its energy and levels aren't settled. That charge may be the lowest in mid-gap, so the energy there isn't settled.", "These numbers aren't settled, and are only for information. The charges that came out stable are +1 and −2. With the Fermi level at the valence-band top, the formation energy came out at 1.85 eV at a charge of +2 and 2.14 eV at 0. Counted from the valence-band top, the runs put the level (+1/−2) at 0.31 eV. In mid-gap the formation energy came out at 1.81 eV.", "At a charge of +1 it has in effect become As on Mg's site beside a vacancy of As. No barrier to that change was calculated, so a plain vacancy may persist, with other levels. Only the nearest neighbours are listed, so longer bonds may be left out.", "The remaining notes are on the crystal's structure and ground state.", "At its size, the gap in r²SCAN+rVV10 is typically 20 to 40% too narrow, by our tests, and can be under half the real one."]}, "run_times": {"this_property": ["Our DFT code, r²SCAN single point, 2 runs (8 atoms): 11 s (4×4×4 k-mesh) and 19 s (200 k-points) on 4 vCPUs (AMD EPYC).", "Our DFT code, r²SCAN single point with band energies, 3 runs (8 atoms, 5×5×5 k-mesh): from 12 s (bands at 3 k-points) to 30 s (bands at 97 k-points) on 4 vCPUs (AMD EPYC), summing to 56 s.", "Our DFT code, HSE06 single point (8 atoms, 75 k-points): 43 s on 16 vCPUs (AMD EPYC).", "Our DFT code, r²SCAN DFPT Γ-point phonons, permittivity and Born charges with their ground state (8 atoms, 200 k-points, further k-points of its own for the field's response): 2.8 min on 16 vCPUs (AMD EPYC).", "pydefect, finite-size charge corrections, 15 runs: 2 to 3 s each on 4 vCPUs, summing to 32 s.", "Its runs, timed or not, include those on the perfect crystal, and any on an element, but not those behind its hull of competing phases."]}}